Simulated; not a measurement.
{"formula": "RhAsSe", "space_group": "P2_13", "property": "refractive index and optical absorption", "method": {"name": "r²SCAN by independent particles, moved to HSE06's gap, without excitons, local fields, phonons or spin–orbit coupling", "program": "dft", "known_error": "In our tests on 54 crystals with direct gaps over 1.2 eV, it missed the refractive index measured below the gap by 3% on average, while Abbe numbers were about a quarter too high, and absorption near the edge was often only half the measured."}, "notes": ["The onsets share the error of HSE06's gap. In our tests on 13 compounds of Ru, Rh or Os without moments, to which it gave under 2.3 eV, HSE06's gap was always wider than the measured one, by 0.35 eV on average.", "Coordinates of k are in the reciprocal axes of the conventional cell."], "caution": "Some of these results are doubtful; see the notes after them.", "values": {"refractive_index_at_long_wavelengths": 4.1, "electronic_permittivity": 16.8, "refractive_index_at_589_nm": 5.39, "abbe_number": null, "onset_of_direct_absorption_at_1_per_μm_eV": 1.95, "onset_above_band_gap_eV": 0.45, "onset_of_direct_absorption_at_10_per_μm_eV": 2.03, "direct_absorption_at_589_nm_per_μm": 11, "efficiency_of_an_ideal_solar_cell_0.5_μm_thick_by_direct_absorption_percent": 17.2}, "structure": {"cell": {"a": 5.969}, "sites": [["Rh", "4a", 0.005, 0.005, 0.005], ["As", "4a", 0.6182, 0.6182, 0.6182], ["Se", "4a", 0.3828, 0.3828, 0.3828]], "relaxed_in": "r²SCAN", "starting_structure": "a calculated one from the Materials Project"}, "ground_state": {"method": "r²SCAN", "program": "dft", "energy_above_hull_meV_per_atom": 10, "magnetic_order": "none"}, "notes_on_the_results": {"notes": ["Every transition is moved up by 0.43 eV, which makes the least direct gap 1.95 eV, as in HSE06. The band gap in HSE06 is 1.50 eV, and without phonons nothing is absorbed between the two.", "The transition across r²SCAN's least direct gap, at a point near k = (0.37, 0.08, 0.3), is weak: its Kane energy 2|p|²/m is 0.37 eV, as a mean over polarisations. The first transition at that point whose mean Kane energy is 1 eV or more lies 0.63 eV higher. But absorption is strong just above that gap, so the transition across the least direct gap doesn't describe the edge.", "Up to 9 eV, the mean ε₂, smoothed, has a peak of 28 at 2.8 eV.", "Light of 589 nm lies above the direct gap, so the index there is the real part of a complex one, which we haven't tested and which can change fast with the wavelength. The index rises by 0.1145 from 656 to 486 nm, for an Abbe number of 38.5, which doesn't count, since the crystal absorbs at or near those wavelengths.", "Sunlight (AM1.5G) offers 29.0 mA/cm² above the band gap of 1.50 eV, of which a film 500 nm thick on a mirror, with no reflection at its front, absorbs 15.8 by direct transitions. With only the radiative loss of a perfect absorber with that gap, a film's efficiency would be 17.2%. With so indirect a gap a real film also absorbs with a phonon's help, as silicon does, and could be far more efficient.", "The remaining notes are on the crystal's structure and ground state.", "The crystal lies 10 meV per atom above another structure of this formula, one from Alexandria in space group Pca2_1.", "At its size, the gap in r²SCAN is typically 20 to 40% too narrow, by our tests, and can be under half the real one."]}, "run_times": {"this_property": ["HSE06 single point with band energies (12 atoms, 5×5×5 k-mesh, bands at 6 k-points): 81 s on 16 vCPUs (AMD EPYC).", "r²SCAN single point with independent-particle optics, 2 runs (12 atoms, 5×5×5 k-mesh): 19 s (1 k-point for the optics, 39 empty bands) and 5.0 min (63 empty bands) on 4 vCPUs (AMD EPYC).", "Together these used 43 vCPU-minutes."]}}